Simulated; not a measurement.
{"film": "amorphous InGaZnO₄ (cooled at 270 K/ps)", "defect": "an oxygen vacancy", "method": "Plane-wave PAW DFT in VASP 6.6.1, with the potentials In_d, Ga_d_GW, Zn, O and H, at 450 eV, in a periodic amorphous cell of about 72 metal atoms, made self-consistent at the one k-point (¼, ¼, ¼). Each run begins with a rough one in PBEsol, which in a charged cell gives a BRMIX warning, as it starts from neutral atoms. Every run is a single point at a structure that r²SCAN relaxed in our DFT code, in a cell that a learned potential had quenched. A defect's structure is a minimum from a search about one site. It needn't be the lowest there, nor its charge the stable one. The cell has one defect for about 100 O, and a uniform background cancels any charge. Its O are matched to the perfect film's by the least movement, which also names any vacant site, and a distance from the defect is from the nearest of that site and its H. r²SCAN and LAK are meta-GGAs, and HSE06 is a screened hybrid. A shift is a core electron's binding energy, as XPS sees it, less its element's mean in the perfect cell. An initial-state shift has no hole, and is that of the depth of r²SCAN's 1s level, for the metals too. A shift with the hole comes from the cost in total energy of taking an electron from one atom's O 1s, In 3d, Ga 2p or Zn 2p shell and out of the cell, while the valence electrons relax, without spin, and the atoms and the other core electrons are held. That cost less the 1s level's depth is set against its mean over eight O, or two atoms of that metal, drawn at random from the perfect cell, and the difference is added to the initial-state shift. A defect's cell is aligned with the perfect one on the levels of the half of the atoms that lie furthest from the defect. The atoms described are any hydroxyl's O, the nearest metal to any H on metal and, where electrons are trapped, the nearby metal or pair of metals whose spheres gain most s electrons in r²SCAN. Beside an H, those must also match the metals that hold the electrons in our DFT code. If that leaves no O or no metal, the most changed one is added, which is that within 4 Å whose 1s level the defect moves most, up or down. In, Ga and Zn count as bonded to O within 2.65, 2.35 and 2.5 Å, and to H within 2.45, 2.2 and 2.25, and H to O within 1.3.", "film's_making": "The film is modelled by 8 cubic, periodic and stoichiometric cells of 168 atoms, with no surface and no hydrogen of their own. A learned potential cooled each from a melt, at 270 K/ps from 1,900 to 700 K, at no pressure. r²SCAN relaxed the cells to zero pressure, though a cube keeps a shear stress of about 1 GPa, and aged them: it put a vacancy (neutral, and +2) or a proton at each O, or a hydride beside each metal atom, relaxed, undid that and relaxed again, and kept any form that was over 0.04 eV lower with no O–O or metal–metal bond. A wider search can still find lower ones. A sputtered or ALD film isn't made so, and its structure may differ.", "known_errors": "An initial-state shift can have the wrong sign beside a defect: in our first 450 or so defects, r²SCAN's hole added 0.4 to 1.0 eV at a hydroxyl, and took 0.3 to 1.0 eV from a metal with trapped electrons, 0.2 ± 0.1 from a hydride's metal and 0.1 ± 0.2 from an O beside a vacancy. Beside a charged defect that was alone, with no free carriers, the shifts would be roughly 0.2 eV higher for each positive charge and lower for each negative one, which can be 100% of them, and that isn't added. The few drawn atoms leave the zero of the shifts with a hole unsure by about 0.04 eV, or 8% of a shift of 0.5 eV. In five defects' cells, a cutoff of 600 eV or four k-points moved r²SCAN's shifts by at most 0.01 eV, or 2% of their mean size. Between gases, such shifts were within about 5% of those of PySCF with all electrons, though each metal had only two or three gases. No larger cell was tried, and no second code has repeated a film.", "lab_check": "Against hydroxyls' measured O 1s shifts in eight crystalline hydroxides and oxyhydroxides, r²SCAN's were 14% (0.16 eV) off on average, mostly too small, which passes our bar of 25%. LAK's and HSE06's were 12% off. In amorphous InGaZnO₄, ZnGa₂O₄ and ZnAl₂O₄, seven separations of O 1s from a metal's line, less the same in that metal's own oxide, were 92% (0.23 eV) off in r²SCAN, which misses that bar, though the sources themselves scatter by 0.1 to 0.3 eV. The shifts of metal–metal bonds in GaSe and InSe had the right sign and were 33% too small, but are too few for a test. No shift at a vacancy or a hydride was checked.", "series": "XPS shifts: oxygen vacancies in amorphous InGaZnO₄ (cooled at 270 K/ps)", "cell": {"name": "cell 6, site 136", "atoms_with_no_defect": "In24 Ga24 Zn24 O96", "side_Å": 12.91, "film's_density_g/cm³": 5.75}, "charge": "+2", "metals_about_the_vacant_site_in_the_perfect_film": "InGa2", "atoms_within_4_Å_of_the_defect_or_described_below,_by_their_numbers_in_this_cell,_xyz_in_Å": "the vacant site: 0.00 0.00 0.00; Ga 40: -0.06 0.76 1.35; O 86: 1.08 1.29 -0.07; O 84: -1.67 -0.19 1.07; Ga 44: 0.63 0.74 -1.85; In 10: -1.70 -1.49 -0.64; O 116: -0.60 -0.64 -2.22; O 75: -0.18 -2.56 0.34; O 120: 0.43 -0.36 2.68; O 125: -0.55 2.13 -2.18; O 137: -0.35 2.31 2.24; In 5: 1.02 -2.32 2.19; O 117: 2.00 0.05 -2.74; O 114: -3.28 -0.05 -1.03; Zn 70: -1.88 -1.73 2.55; Ga 37: 2.64 2.45 -0.41; In 22: -2.52 1.48 -2.23; O 87: 2.94 -1.79 1.32; Zn 61: -3.54 0.56 0.95; Zn 67: 1.20 -3.69 -0.50", "about_this_form": ["The perfect film here is a lower form of the cell, to which the search for this defect led, though the drawn atoms are the first form's.", "The film doesn't go back once this defect is undone, so its changes include a lasting rearrangement."], "atoms": [{"line": "O 1s of atom 86", "is": "the most changed O within 4 Å", "neighbours_(and_how_many_O_each_metal_has)": "Ga at 1.89 Å (4 O), Ga at 1.91 Å (4 O), Ga at 1.98 Å (4 O)", "from_the_defect_Å": 1.68, "in_the_perfect_film": "Ga at 1.80 Å (4 O), Ga at 1.94 Å (4 O), In at 2.11 Å (5 O)", "moved_from_there_Å": 1.12, "initial-state_shift_in_r²SCAN_eV": 1.04, "of_which_the_change_from_the_perfect_film_eV": 0.9, "shift_with_the_hole_eV": {"r²SCAN": 1.12, "LAK": 1.17, "HSE06": 1.17}}, {"line": "Ga 2p of atom 44", "is": "the most changed metal within 4 Å", "neighbours": "O at 1.77, 1.85, 1.89 and 1.91 Å; nearest metal Ga at 2.98 Å", "from_the_defect_Å": 2.09, "in_the_perfect_film": "O at 1.78, 1.79, 1.88 and 1.94 Å; nearest metal Ga at 2.95 Å", "moved_from_there_Å": 0.62, "initial-state_shift_in_r²SCAN_eV": 0.3, "of_which_the_change_from_the_perfect_film_eV": 0.59, "shift_with_the_hole_eV": {"r²SCAN": 0.33, "LAK": 0.33, "HSE06": 0.34}}], "other_atoms_within_4_Å": {"columns": "the atom (and its neighbours), its distance from the defect in Å, its initial-state shift in r²SCAN, and the change in that from the perfect film, in eV", "rows": ["Ga 40 (4 O) 1.55 0.21 0.52", "O 84 (InGaZn2) 1.99 0.55 0.48", "In 10 (5 O, was 6 O) 2.35 0.32 0.32", "O 116 (InGa2, was In2Ga) 2.38 0.87 0.81", "O 75 (In3Zn) 2.59 -0.22 0.13", "O 120 (In2Ga) 2.73 -0.23 0.03", "O 125 (InGa2) 3.10 0.45 0.12", "O 137 (In2Ga) 3.24 0.12 0.29", "In 5 (6 O) 3.35 -0.47 -0.19", "O 117 (Ga2) 3.40 -0.41 0.25", "O 114 (In2GaZn) 3.44 0.68 0.28", "Zn 70 (4 O) 3.61 0.15 0.53", "Ga 37 (4 O) 3.62 0.64 0.27", "In 22 (4 O, was 5 O) 3.67 0.80 0.18", "O 87 (In2GaZn) 3.68 -0.30 -0.36", "Zn 61 (5 O, was 4 O) 3.70 0.00 -0.03", "Zn 67 (4 O) 3.91 -0.27 -0.11"]}, "initial-state_shifts_in_r²SCAN_of_the_cell's_95_O": {"mean_change_from_the_perfect_film_of_the_10_within_4_Å_eV": 0.29, "greatest_eV": {"here": 1.04, "at_the_same_sites_in_the_perfect_film": 0.73}, "number_over_+0.8_eV": {"here": 4, "at_the_same_sites_in_the_perfect_film": 0}}, "rough_addition_to_the_shifts_beside_the_defect_if_it_were_alone,_with_no_background_or_free_carriers,_as_a_point_charge_in_the_film's_calculated_static_permittivity_eV": 0.42, "mean_seconds_for_one_hole_on_16_vCPUs,_with_the_last_two_starting_from_r²SCAN's_orbitals": {"the start in PBEsol": 291, "r²SCAN": 400, "LAK": 356, "HSE06": 2392}, "run_times": ["r²SCAN ground state, with core levels and field gradients, in VASP, 2 runs (167 to 168 atoms): 708 to 823 s each on 16 vCPUs (AMD EPYC).", "single points with a core hole in r²SCAN, then LAK, then HSE06, in VASP, 2 runs (167 atoms): 2,977 to 3,906 s each on 16 vCPUs (AMD EPYC, Intel Xeon).", "LAK ground state, with core levels and field gradients, in VASP (167 atoms): 802 s on 16 vCPUs (AMD EPYC).", "HSE06 ground state, with core levels and field gradients, in VASP (167 atoms): 3,367 s on 16 vCPUs (AMD EPYC)."]}